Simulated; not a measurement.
{"formula": "BaCuB2O5", "space_group": "C2", "property": "relaxed structure and ground state", "method": {"name": "PBE+D3", "program": "dft", "in_general": "The crystal is relaxed with density functional theory in a plane-wave PAW code, using PBE+D3, with spin. That is PBE, a GGA functional, with the D3(BJ) correction for dispersion forces. DFT starts from a learned potential's guess (PET-MAD or PET-OMat) where that lies near the starting structure, and from the starting structure too where the guess goes far. A few collinear magnetic orders are tried wherever a moment survives, and the relaxation keeps the starting symmetry unless such an order lowers it. All this is at 0 K, for perfectly ordered crystals, without zero-point energy, spin–orbit coupling or a Hubbard U."}, "values": {"volume_Å3_per_atom": 13.22, "density_g_per_cm3": 4.22, "formation_energy_eV_per_atom": -2.21, "band_gap_eV": 0.84, "least_direct_gap_eV": 1.01, "magnetic_order": "antiferromagnetic", "net_spin_moment_μB_per_formula_unit": 0.0, "largest_atomic_spin_moment_μB": 0.6}, "structure": {"cell": {"a": 6.469, "b": 9.193, "c": 4.029, "beta": 96.64}, "sites": [["Ba", "2a", 0, 0, 0], ["Cu", "2b", 0, 0.5888, 0.5], ["B", "4c", 0.1792, 0.3037, 0.4023], ["O", "2b", 0, 0.2337, 0.5], ["O", "4c", 0.1883, 0.7239, 0.7624], ["O", "4c", 0.218, 0.4477, 0.4676]], "relaxed_in": "PBE+D3", "starting_structure": "a measured one from the Crystallography Open Database", "before_relaxation": {"space_group": "C2", "cell": {"a": 6.485, "b": 9.165, "c": 3.971, "beta": 96.14}, "sites": [["Ba", "2a", 0, 0, 0], ["Cu", "2b", 0, 0.5898, 0.5], ["B", "4c", 0.1792, 0.3087, 0.4], ["O", "2b", 0, 0.238, 0.5], ["O", "4c", 0.1868, 0.7279, 0.757], ["O", "4c", 0.2137, 0.4529, 0.465]]}}, "measured": ["Measured at an unlisted temperature: a = 6.485 Å, b = 9.165 Å, c = 3.971 Å and β = 96.14° (Smith and Keszler, Journal of Solid State Chemistry, 1997; COD 1510883). The relaxed volume is 1.4% larger. In the measured cell, the relaxed fractional coordinates put every atom within 0.04 Å of its measured place."], "notes_on_the_results": {"notes": ["Relaxed BaCuB₂O₅: space group C2, 9 atoms in the primitive cell, 13.22 Å³ per atom, 4.22 g/cm³", "Neighbours: Ba has 10 O at 2.69 to 3.02 Å. Cu has 4 O (2 at 1.93 and 2 at 1.96 Å) [CuO₄, with angles of 93, 96, 101 and 143°]. B has 3 O (1 at 1.36, 1 at 1.37 and 1 at 1.42 Å). O1 has 2 B at 1.42 Å (126° apart) and 2 Ba at 2.95 Å. O2 has 1 B at 1.36 Å, 1 Cu at 1.96 Å (B–O–Cu 118°) and 2 Ba at 2.96 and 3.02 Å. O3 has 1 B at 1.37 Å, 1 Cu at 1.93 Å (B–O–Cu 123°) and 2 Ba at 2.69 and 2.81 Å. The shortest Ba–B distance is 3.31 Å and Ba–Cu 3.70 Å.", "Formation energy: −2.210 eV per atom, from bcc Ba (space group Im-3m), fcc Cu (space group Fm-3m), α-rhombohedral B (space group R-3m) and O₂ molecules.", "Magnetism: undecided, since the lowest states are too close to rank with confidence. One has a net moment of 1.0 μB per formula unit, and the results here are for another, which is antiferromagnetic, with no net moment. Spins are opposed in all of the Cu–Cu pairs at 4.03 Å and in none at 5.62 Å. The spins form alternating (001) layers, 4.0 Å apart. The moments within atomic spheres, whose radii are about 0.4 of each atom's shortest bond and so grow with it, are Cu ±0.60, O2 ±0.06, O3 ±0.07 μB.", "This is the lowest state found from eight collinear starts. On the structure relaxed from parallel spins, rougher runs with fewer k-points give the states these energies in meV per Cu, by the share of Cu–Cu pairs that are opposed: this order (all at 4.03 Å and none at 5.62 Å), −0.7; parallel, 0; all at 4.03 Å and half at 5.62 Å, +1.1; half at 4.03 Å and half at 5.62 Å, +1.5. With the full k-points, and relaxed only where that promised a gain, this state lies 0.7 meV per Cu below parallel spins. Relaxing this order promised next to no gain, so its structure is the one to which the parallel start relaxed. The gap depends on the order: in PBE+D3 and on the same k-points, the other state, with a net moment of 1.0 μB per formula unit, has a gap that is 0.06 eV narrower. The list leaves out further states, from +1.5 up.", "Band gap (PBE+D3): 0.84 eV, indirect. The least direct gap is 1.01 eV. That is in the zone of the magnetic cell, which is twice as large as the crystal's primitive cell and folds its bands."]}, "run_times": {"this_calculation": ["PBE+D3 single point, 13 runs: from 6 s (9 atoms, 96 k-points, light settings) to 79 s (9 atoms, 320 k-points, spin-polarised) on 4 vCPUs (Intel Xeon), summing to 8.0 min.", "PBE+D3 single point, 2 runs (spin-polarised): 12 s (36 atoms, 32 k-points, light settings) and 12 s (18 atoms, 160 k-points) on 16 vCPUs (AMD EPYC).", "PBE+D3 relaxation (9 atoms, 175 k-points, spin-polarised, 8 steps): 63 s on 16 vCPUs (Intel Xeon).", "PBE+D3 single point with band energies, 2 runs (18 atoms, 160 k-points, spin-polarised): 19 s (bands at 52 k-points) and 30 s (bands at 158 k-points) on 16 vCPUs (AMD EPYC).", "s-dftd3, D3 dispersion energies at several volumes (9 atoms): 2 s on 4 vCPUs (Intel Xeon).", "Together these used 68 vCPU-minutes."]}}